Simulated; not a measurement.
{"fragment": "OH", "formula": "HO", "face": "Ti₅Si₃(0001)", "about": "Part of a network of reactions for the thermal atomic layer deposition of Ti5Si3 on itself. The slab was cut from the crystal at rev-vdW-DF2's lattice (a = 7.444, c = 5.105 Å), and is 7.7 Å thick, with its lowest 53% of atoms held and Si and Ti outermost. In rev-vdW-DF2 it had the lowest surface energy of 13 endings of 3 low-index faces that aren't polar, each in its smallest cell, at chemical potentials midway between those of the film's equilibria with its two neighbouring solids. It's a magnet in rev-vdW-DF2, with up to 0.3 μB on an atom, and the learned potentials that proposed its structures take no spin. In rev-vdW-DF2's tests of this slab with Cl, CO and an adatom, a finer k-mesh than the energies' moved an energy of adsorption by up to 0.005 eV (0.2%), and more held layers by 0.08 eV (3.8%), where the percentages are of those energies' mean size. The moments lie in the slab's held underside, and the calculated crystal has none. They vary by a few μB a cell with the method and the k-mesh, at little cost in energy. r²SCAN+rVV10 would make the clean slab a stronger magnet, and 10 meV an atom lower than without spin, but that state isn't used.", "method": "Plane-wave PAW DFT. rev-vdW-DF2 made the structures and vibrations, from starts that learned potentials proposed, and r²SCAN+rVV10, optB88-vdW and RPBE are single points on those structures. optB88-vdW is close kin to rev-vdW-DF2, so their agreement shows little, and RPBE has no dispersion, so it binds large fragments too weakly. A star marks what is adsorbed. Each fragment is alone in its cell on a clean face, where a film that grows is crowded and rough. Energies are electronic, with no zero-point energy unless they say so. The slab is Ti54Si36, with its lowest 48 atoms held, in a cell of 1.44 nm² by 25 Å, with a dipole correction. Its k-mesh is 2×2 shifted for structures and 3×3 shifted for energies, which are extrapolated from a Gaussian smearing of 0.2 eV. Each energy had a search for lower electronic states. rev-vdW-DF2's also tested for a magnet, and the other methods have spin only where it found one. Free molecules and solids were relaxed in rev-vdW-DF2 too, in cells and meshes of their own, and each method has one cutoff for them and the slab. Atoms count as bonded within 1.22 times the sum of their covalent radii plus 0.1 Å, and hollows of different stacking aren't told apart. Wavenumbers are with the slab held still, so by the reduced mass the stretch of a bond to one of its atoms is too low, by up to about half where that atom is much the lighter.", "search": "The learned potential PET-MAD relaxed 32 starts, which were made by docking it at random sites. It then tried 16 changes to the lowest. Another learned potential relaxed 48 more starts. DFT relaxed 2 of the proposed structures.", "known_errors": ["Against 9 binding energies of H, O and small molecules on Ru, Rh and Ir, derived from measurements, the mean absolute error was 0.33 eV (29% of the mean size) in rev-vdW-DF2, 0.49 (43%) in r²SCAN+rVV10, 0.33 (29%) in optB88-vdW and 0.29 (25%) in RPBE. In rev-vdW-DF2, all of them were too strong. RPBE's error is mostly that of NH₃ and two alkanes, which it binds too weakly or not at all. In rev-vdW-DF2, 7 differences between them of over 0.2 eV (0.61 on average) were 25% off, and 100% had the right sign. So rev-vdW-DF2 missed our pass mark (0.2 eV and 25%, with differences under 50% off and 85% right in sign). Trends between faces are barely tested. No measured case had a halogen, a precursor or a large ligand, or was on Mo or a compound.", "A random 75 early fragments were searched again, about three times as hard and from another seed. In rev-vdW-DF2 that found a state over 0.1 eV lower (3% of a mean formation energy) in 6 of them, by at most 0.8 eV. The larger ones among them had had about 50 to 65 starts on PET-MAD, where later ones have 112."], "formation_energy_eV": {"reaction": "H2O(g) → OH* + 0.5 H2(g)", "rev-vdW-DF2": -2.38, "r²SCAN+rVV10": -2.5, "optB88-vdW": -2.41, "RPBE": -1.77, "range": "0.73 eV, 32% of their mean size (0.12 eV without RPBE)", "signs": "agree"}, "in_rev-vdW-DF2": {"bonded": "O to 3 Ti", "bonds_to_the_slab_Å": {"O1–Ti(s)": [2.12, 2.12, 2.12]}, "own_bonds_Å": {"O1–H2": 0.97}, "bader_charge_e": -0.72, "bader_charges_e": {"O1": -1.29, "H2": 0.57}, "work_function_eV": {"clean": 4.54, "with_it": 4.19}, "d_band_centre_of_the_bonded_atoms_when_clean_eV": 0.95, "moment_of_the_cell_μB": {"clean": 2.07, "with_it": 3.82}, "largest_move_of_a_slab_atom_Å": 0.18, "wavenumbers_cm-1": "319 319 356 531 536 3648", "poses_and_their_eV_above_it_on_the_structures_mesh": [["O to 3 Ti", 0.0], ["O to 1 Ti", 1.18]], "structure_Å": "O1 0.00 0.00 0.94; H2 0.00 0.00 1.92; Ti(s) 0.00 -1.80 -0.18; Ti(s) -1.56 0.90 -0.18; Ti(s) 1.56 0.90 -0.18"}, "doubts": ["Some of these results are doubtful; see the notes after them."], "notes_on_the_results": {"doubts": ["It has no spin in r²SCAN+rVV10, which would make the slab a stronger magnet. Its energy includes rev-vdW-DF2's change with spin less the clean slab's, of -0.04 eV.", "It had the program's warning on its electronic state: unconfirmed state."]}, "run_times": ["a search for a fragment's poses with the learned potential PET-MAD (92 atoms): 139 s on 16 vCPUs (Intel Xeon).", "relaxations with a learned potential, and not DFT (92 atoms): 7 s on one shared H100.", "rev-vdW-DF2 relaxation of a slab, 3 runs (90 to 92 atoms): 360 to 1,591 s each on 16 vCPUs (AMD EPYC, Intel Xeon).", "rev-vdW-DF2 single point on a slab, with a search for lower electronic states, 5 runs (90 to 92 atoms): 38 to 9,352 s each on 16 vCPUs (AMD EPYC, Intel Xeon).", "r²SCAN+rVV10 single point on a slab, with a search for lower electronic states, 2 runs (90 to 92 atoms): 209 to 334 s each on 16 vCPUs (AMD EPYC, Intel Xeon).", "optB88-vdW single point on a slab, with a search for lower electronic states, 2 runs (90 to 92 atoms): 725 to 889 s each on 16 vCPUs (AMD EPYC).", "RPBE single point on a slab, with a search for lower electronic states, 2 runs (90 to 92 atoms): 508 to 1,175 s each on 16 vCPUs (AMD EPYC).", "rev-vdW-DF2 force constants of an adsorbate by finite differences in the DFT code (92 atoms): 722 s on 16 vCPUs (Intel Xeon)."]}